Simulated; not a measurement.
{"formula": "TiMn3Ga2C2", "space_group": "P3m1", "property": "electric field gradients and quadrupole couplings", "method": {"name": "r²SCAN", "program": "dft", "known_error": "In our tests on 74 crystals, none a known magnet or with a U, 83 quadrupole couplings lay typically 10% from the measured ones, but small ones can be far off, and in four salts with nearly degenerate d orbitals Fe's Mössbauer splittings were mostly 1.6 to 3 times too large."}, "notes": ["The gradients are for atoms at rest. Vzz is the tensor's principal value of largest size. A coupling is the size of eQVzz/h, for the isotope's tabulated quadrupole moment Q (Stone, IAEA, INDC(NDS)-0833, 2021). A site's number counts its element's sites in the structure's order.", "The gradients are those of the magnetic state, whose order, uneven filling of the orbitals or slight distortion can give a site a gradient or an asymmetry that the structure's symmetry forbids. Where it makes a site's atoms differ, the largest is given. An NQR line leaves out the hyperfine field of that order, which would split it.", "The remaining notes are on the crystal's structure and ground state.", "r²SCAN can give a metal moments that are too large, or that the real one lacks, and can choose the wrong order."], "structure": {"cell": {"a": 2.932, "c": 12.696}, "sites": [["Ti", "1a", 0, 0, 0], ["Mn", "1a", 0, 0, 0.3339], ["Mn", "1b", "1/3", "2/3", 0.4995], ["Mn", "1b", "1/3", "2/3", 0.8242], ["Ga", "1a", 0, 0, 0.6619], ["Ga", "1b", "1/3", "2/3", 0.1713], ["C", "1c", "2/3", "1/3", 0.4167], ["C", "1c", "2/3", "1/3", 0.8998]], "relaxed_in": "r²SCAN", "starting_structure": "a calculated one from the Open Quantum Materials Database"}, "values": {"sites": {"Ti": {"Vzz_1e21_V_per_m2": 1.99, "asymmetry": 0.0, "isotope": "49Ti", "quadrupole_coupling_size_MHz": 11.9, "highest_NQR_line_MHz": 2.54}, "Mn1": {"Vzz_1e21_V_per_m2": -1.01, "asymmetry": 0.0, "isotope": "55Mn", "quadrupole_coupling_size_MHz": 8.1, "highest_NQR_line_MHz": 2.43}, "Mn2": {"Vzz_1e21_V_per_m2": -1.22, "asymmetry": 0.0, "isotope": "55Mn", "quadrupole_coupling_size_MHz": 9.76, "highest_NQR_line_MHz": 2.93}, "Mn3": {"Vzz_1e21_V_per_m2": -1.96, "asymmetry": 0.0, "isotope": "55Mn", "quadrupole_coupling_size_MHz": 15.6, "highest_NQR_line_MHz": 4.68}, "Ga1": {"Vzz_1e21_V_per_m2": -10.7, "asymmetry": 0.0, "Vzz_axis": "along c", "isotope": "69Ga", "quadrupole_coupling_size_MHz": 44.1, "highest_NQR_line_MHz": 22.1}, "Ga2": {"Vzz_1e21_V_per_m2": -11.2, "asymmetry": 0.0, "Vzz_axis": "along c", "isotope": "69Ga", "quadrupole_coupling_size_MHz": 46.5, "highest_NQR_line_MHz": 23.2}, "C1": {"Vzz_1e21_V_per_m2": 0.47, "asymmetry": 0.0}, "C2": {"Vzz_1e21_V_per_m2": 0.07, "asymmetry": 0.0}}}, "ground_state": {"method": "r²SCAN", "program": "dft", "energy_above_hull_meV_per_atom": 78, "magnetic_order": "ferrimagnetic"}, "notes_on_the_results": {"notes": ["By Löwdin's projections, Ga1's p orbital along the axis of Vzz holds 1.02 electrons, and the two across it 0.69 each on average; Ga2's p orbital along the axis of Vzz holds 1.03 electrons, and the two across it 0.69 each on average. These counts move charge from anions to cations, so they compare only between sites with like neighbours, and to about 0.03 electron. In our tests such counts followed large changes of a gradient, but not always those of about 10%.", "At Ti, Mn1, Mn2, Mn3, C1 and C2, a coarser mesh of k-points may change the gradient by up to a quarter, or by 0.04 × 10²¹ V/m² where it is small."]}, "run_times": {"this_property": ["r²SCAN single point with electric field gradients, 2 runs (8 atoms, spin-polarised): 49 s (2,420 k-points) and 87 s (4,500 k-points) on 16 vCPUs (AMD EPYC).", "r²SCAN single point (8 atoms, 1,156 k-points, spin-polarised): 23 s on 16 vCPUs (AMD EPYC).", "Together these used 42 vCPU-minutes."]}}